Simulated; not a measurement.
{"formula": "MgZnSi2As4", "space_group": "I-4", "property": "Seebeck coefficient against doping and temperature", "of": {"carriers": "electrons"}, "method": {"name": "Boltzmann equation at a constant relaxation time, on HSE06's bands with spin–orbit coupling, as our own script fitted them to its levels and r²SCAN's", "program": "The DFT code and BoltzTraP2 26.3.1"}, "notes": ["BoltzTraP2 interpolated the bands from 314 k-points that symmetry leaves distinct, and misses further points near the edges by about 2 meV.", "Each mass is that of one parabolic band with as many electrons and the same conductivity or Seebeck coefficient.", "The values without an axis are for grains of all orientations side by side.", "While one sign of carrier conducts, the coefficient depends on how the relaxation time changes with energy, and not on its length. The second set of values has scattering in proportion to the density of states, which in doped crystals missed measurements by more, nearly always falling short, and sometimes had the wrong sign.", "Doping only moves the Fermi level in the static crystal's bands, which is crude at 10²¹ per cm³. Phonon drag and polarons are left out, and whether the crystal can be so doped or so heated isn't calculated.", "The remaining notes are on the crystal's structure and ground state.", "The gap in r²SCAN is typically 20 to 30% too narrow, by our tests."], "caution": "Some of these results are doubtful; see the notes after them.", "structure": {"cell": {"a": 5.742, "c": 10.893}, "sites": [["Mg", "2a", 0, 0, 0], ["Zn", "2c", 0, 0.5, 0.25], ["Si", "2b", 0, 0, 0.5], ["Si", "2d", 0, 0.5, 0.75], ["As", "8g", 0.2253, 0.2425, 0.6282]], "relaxed_in": "r²SCAN", "starting_structure": "a calculated one from the Open Quantum Materials Database"}, "values": {"net_doping_per_cm3": [1e+18, 1e+19, 1e+20, 1e+21], "seebeck_coefficient_microvolt_per_K": {"300 K": [-373, -190, -108, -40], "600 K": [-525, -335, -191, -77], "900 K": [-625, -429, -253, -110]}, "seebeck_coefficient_with_scattering_by_density_of_states_microvolt_per_K": {"300 K": [-315, -134, -13, -14], "600 K": [-409, -217, -68, -27], "900 K": [-483, -288, -121, -40]}, "seebeck_coefficient_by_axis_microvolt_per_K": {"a": {"300 K": [-370, -186, -101, -40], "600 K": [-514, -325, -182, -78], "900 K": [-615, -420, -246, -112]}, "c": {"300 K": [-388, -205, -130, -40], "600 K": [-560, -369, -214, -76], "900 K": [-650, -454, -268, -106]}}, "conductivity_over_relaxation_time_1e18_per_ohm_m_s": {"300 K": [0.078, 0.77, 7.7, 72], "600 K": [0.077, 0.77, 7.7, 70], "900 K": [0.075, 0.75, 7.5, 66]}, "conductivity_over_relaxation_time_by_axis_1e18_per_ohm_m_s": {"a": {"300 K": [0.095, 0.93, 8.6, 73], "600 K": [0.089, 0.88, 8.4, 71], "900 K": [0.083, 0.82, 8.0, 68]}, "c": {"300 K": [0.044, 0.46, 5.9, 70], "600 K": [0.054, 0.55, 6.4, 67], "900 K": [0.061, 0.61, 6.5, 63]}}, "undoped_seebeck_coefficient_microvolt_per_K": {"900 K": -280}, "undoped_seebeck_coefficient_with_scattering_by_density_of_states_microvolt_per_K": {"900 K": -456}, "undoped_seebeck_coefficient_by_axis_microvolt_per_K": {"a": {"900 K": -351}, "c": {"900 K": -117}}, "undoped_conductivity_over_relaxation_time_1e18_per_ohm_m_s": {"900 K": 9.5e-05}, "undoped_conductivity_over_relaxation_time_by_axis_1e18_per_ohm_m_s": {"a": {"900 K": 9.9e-05}, "c": {"900 K": 8.7e-05}}, "undoped_carriers_of_each_sign_per_cm3": {"900 K": 790000000000000.0}, "fermi_level_above_the_conduction_band_bottom_eV": {"300 K": [-0.04, 0.03, 0.17, 0.4], "600 K": [-0.16, -0.03, 0.13, 0.39], "900 K": [-0.3, -0.12, 0.08, 0.37]}, "conductivity_mass_in_electron_masses": {"300 K": [0.36, 0.36, 0.36, 0.39], "600 K": [0.37, 0.37, 0.36, 0.4], "900 K": [0.37, 0.37, 0.38, 0.42]}, "seebeck_mass_in_electron_masses": {"300 K": [0.39, 0.41, 0.85, 1.3], "600 K": [0.64, 0.67, 0.96, 1.3], "900 K": [0.92, 0.94, 1.1, 1.3]}, "highest_power_factor_over_relaxation_time_1e10_W_per_m_K2_s": {"300 K": 14, "600 K": 43, "900 K": 81}, "doping_at_that_power_factor_per_cm3": {"300 K": 3e+20, "600 K": 5e+20, "900 K": 8e+20}, "seebeck_coefficient_at_that_power_factor_microvolt_per_K": {"300 K": -80, "600 K": -104, "900 K": -122}, "with_a_coefficient_of_at_least_100_microvolt_per_K": {"highest_power_factor_over_relaxation_time_1e10_W_per_m_K2_s": {"300 K": 12}, "doping_at_that_power_factor_per_cm3": {"300 K": 2e+20}, "seebeck_coefficient_at_that_power_factor_microvolt_per_K": {"300 K": -100}}, "gap_of_these_bands_eV": 1.75}, "ground_state": {"method": "r²SCAN", "program": "dft", "energy_above_hull_meV_per_atom": 14, "magnetic_order": "none"}, "notes_on_the_results": {"notes": ["The bands are r²SCAN's, corrected by a fit to HSE06's own levels at 42 k-points. Near the edges the fit misses a point that is left out of it by about 1 meV, on average.", "The bands have a gap of 1.75 eV, against a gap of 1.44 eV in r²SCAN with spin–orbit coupling.", "Within 0.3 eV of their bottom, the conduction bands have minima at Γ (one valley), at the zone-boundary point k = (0.5, 0.5, 0) (2 valleys, 0.14 eV higher), at a point near k = (0.17, 0, 1) (4 valleys, 0.17 eV higher) and at Γ (one valley, 0.19 eV higher). Here k is in the reciprocal axes of the conventional cell. Valleys with a barrier of under 15 meV between them count as one.", "The undoped values hang on the gap, and the coefficient above all on the assumption that electrons and holes have the same relaxation time. At 900 K they hold only for a perfect crystal, since a real one's defects can outnumber so few carriers. At 900 K the coefficient can be tens of μV/K off, since the sums count no state over 18 kT from the Fermi level. At 300 and 600 K the gap is too wide for the sums to give them.", "The highest power factor is sought among the dopings of 10¹⁷ to 10²¹ per cm³ that give the coefficient the carriers' own sign, and leave the Fermi level within 0.5 eV of the gap. At 300 K its coefficient is under 100 μV/K in size, so the carriers' own conduction of heat would leave a poor thermoelectric."], "on_the_method": {"known_error": "In our only tests with gaps over 1 eV in r²SCAN, on three oxides and TiCoSb, whose gaps reach 2.2 eV, it fell short of all 14 measured coefficients, typically by a third."}}, "run_times": {"this_property": ["r²SCAN+SOC single point with band energies, 5 runs (8 atoms, 4×4×4 k-mesh): from 13 s (bands at 20 k-points) to 45 s (bands at 137 k-points) on 16 vCPUs (AMD EPYC), summing to 2.2 min.", "r²SCAN+SOC single point with band energies (8 atoms, 4×4×4 k-mesh, bands at 6 k-points): 32 s on 4 vCPUs (AMD EPYC).", "Gaussian-process model of a hybrid's correction to the bands, 3 runs: 1 to 2 s each on 4 vCPUs (Intel Xeon), summing to 5 s.", "HSE06+SOC single point with band energies, 2 runs (8 atoms, 3×3×3 k-mesh, light settings): 2.1 min (bands at 16 k-points) and 3.3 min (bands at 20 k-points) on 16 vCPUs (AMD EPYC).", "BoltzTraP2, band interpolation and Boltzmann transport (8 atoms, 16 bands, 314 irreducible k-points): 15 s on 4 vCPUs (Intel Xeon).", "BoltzTraP2, band interpolation and search for valleys (8 atoms, 16 bands, 314 irreducible k-points): 13 s on 4 vCPUs (Intel Xeon).", "Together these used 2.1 vCPU-hours."]}}